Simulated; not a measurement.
{"formula": "HfSiO4", "space_group": "I4_1/amd", "property": "orbital make-up of the electronic states", "method": {"name": "r²SCAN, with Löwdin's projections of the states", "program": "our DFT code", "known_error": "In our tests on 61 crystals, our DFT code and VASP agreed within 0.05 eV on a centre and 1 point on a share nine times in ten, but another choice of orbitals often changes a share by 10 to 60% of itself, and typically moves a centre by 0.1 eV, or by 0.3 for an early metal's d and 0.7 for a metal's p."}, "notes": ["Our DFT code projects the states on free atoms' orbitals, made orthogonal by Löwdin's method, and our own script averages over energy, so counts and shares are approximate.", "A shell's centre is the mean energy of the middle 80% of its filled states, over all its element's atoms, and its marks are the means around their 10% and 90% points. Its count includes its share of the bonds, so a formally empty shell has one too.", "What a shell has below the lowest energy that is counted, as in the 2s bands of N, O and F, is left out, so its count can be short.", "Energies are from the valence-band top, and states are counted down to −12 eV. A shell may have gaps between its marks, so its centre is a mean and needn't be a level. Weight in a distant band can pull a mark far out, and the centre too.", "The shares of the highest filled and the lowest empty state are means over any states that are degenerate with them. Those within 0.3 eV can differ, since a flatter band nearby can outweigh that state.", "The rest of the states lies in shells that aren't named, such as most elements' outer s, or in no orbital, as between the atoms. Most metals' empty p shells aren't projected on, so their neighbours' counts and shares take in part of that weight.", "These states are calculated without spin–orbit coupling, which would split Hf 5d.", "The remaining notes are on the crystal's structure and ground state.", "The gap in r²SCAN is typically 20 to 30% too narrow, by our tests."], "values": {"filled_shells": {"Hf 5d": {"electrons_per_atom": 1.6, "centre_eV": -3.49, "lower_mark_eV": -5.9, "upper_mark_eV": -1.4}, "Si 3p": {"electrons_per_atom": 0.8, "centre_eV": -4.18, "lower_mark_eV": -5.5, "upper_mark_eV": -2.0}, "O 2p": {"electrons_per_atom": 5.0, "centre_eV": -2.61, "lower_mark_eV": -5.5, "upper_mark_eV": -0.7}}, "shares_within_0.3_eV_of_the_valence_band_top_percent": {"O 2p": 98, "Hf 5d": 1, "the rest": 1}, "shares_within_0.3_eV_of_the_conduction_band_bottom_percent": {"Hf 5d": 81, "O 2p": 8, "Si 3p": 6, "the rest": 5}, "shares_of_the_highest_filled_state_percent": {"O 2p": 99, "the rest": 1}, "shares_of_the_lowest_empty_state_percent": {"Hf 5d": 81, "Si 3p": 8, "O 2p": 6, "the rest": 5}}, "structure": {"origin_choice": 2, "cell": {"a": 6.582, "c": 5.971}, "sites": [["Hf", "4a", 0, 0.75, 0.125], ["Si", "4b", 0, 0.25, 0.375], ["O", "16h", 0, 0.0654, 0.1949]], "relaxed_in": "r²SCAN", "starting_structure": "a measured one from the Crystallography Open Database"}, "ground_state": {"method": "r²SCAN", "program": "our DFT code", "energy_above_hull_meV_per_atom": 0, "magnetic_order": "none"}, "run_times": {"this_property": ["Our DFT code, r²SCAN single point with density of states (12 atoms, 6×6×6 k-mesh, 13×13×13 k-mesh for the density of states): 15 s on 16 vCPUs (AMD EPYC)."]}}